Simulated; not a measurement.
{"formula": "K6HBr3Cl2", "space_group": "C2/m", "property": "spin–orbit splittings at the band edges", "method": {"name": "r²SCAN with spin–orbit coupling", "program": "dft", "known_error": "In our tests on 11 semiconductors with no atom heavier than tellurium, r²SCAN's split-off energies were typically 5% under the measured ones (in Carrier and Wei, arXiv:cond-mat/0403409), while its gaps are usually too narrow, and its spin splittings have had only one test against measurement (Sakano et al., arXiv:1205.3005)."}, "notes": ["The bands, and so the gap, were made self-consistent with spin–orbit coupling, with no atom moved.", "The crystal has an inversion, which with time reversal keeps every level twofold, so no band's spins are split.", "Coordinates of k are in the reciprocal axes of the conventional cell.", "The remaining notes are on the crystal's structure and ground state.", "The gap in r²SCAN+rVV10 is typically 20 to 30% too narrow, by our tests."], "structure": {"cell": {"a": 7.735, "b": 13.389, "c": 7.749, "beta": 109.47}, "sites": [["K", "4i", 0.2441, 0, 0.7672], ["K", "8j", 0.2375, 0.1608, 0.2305], ["H", "2a", 0, 0, 0], ["Br", "2d", 0, 0.5, 0.5], ["Br", "4h", 0, 0.1703, 0.5], ["Cl", "4g", 0, 0.3339, 0]], "relaxed_in": "r²SCAN+rVV10", "starting_structure": "a calculated one from the Alexandria database"}, "values": {"r²SCAN_gap_without_the_coupling_eV": 4.5, "r²SCAN_gap_with_the_coupling_eV": 4.5, "valence_top_at": "zone-boundary point k = (0, 0, 0.5)", "conduction_bottom_at": "Γ", "valence_spin_splitting_meV": 0, "valence_spin_splitting_coefficient_α_eV_Å": 0, "conduction_spin_splitting_meV": 0, "conduction_spin_splitting_coefficient_α_eV_Å": 0}, "ground_state": {"method": "r²SCAN+rVV10", "program": "dft", "energy_above_hull_meV_per_atom": 15, "magnetic_order": "none"}, "notes_on_the_results": {"notes": ["Without the coupling, neither edge is a threefold level that lies clear of the other bands, so no split-off energy is given."]}, "run_times": {"this_property": ["r²SCAN single point, 2 runs (12 atoms): 10 s (3×3×3 k-mesh) and 36 s (96 k-points) on 4 vCPUs (Intel Xeon).", "r²SCAN single point with band energies (12 atoms, 3×3×3 k-mesh, bands at 81 k-points): 13 s on 16 vCPUs (Intel Xeon).", "r²SCAN single point with band energies (12 atoms, 3×3×3 k-mesh, bands at 27 k-points): 12 s on 4 vCPUs (AMD EPYC).", "r²SCAN+SOC single point with band energies (12 atoms, 3×3×3 k-mesh, with a search for the band edges over many further k-points): 13 s on 16 vCPUs (Intel Xeon).", "Together these used 11 vCPU-minutes."]}}